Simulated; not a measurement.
{"formula": "LaNiSn", "space_group": "Pnma", "property": "dilute substitutional solute", "of": {"solute": "Ir"}, "method": {"name": "r²SCAN supercell, relaxed in a fixed cell and corrected for its strain", "program": "dft", "known_error": "In pure non-magnetic metals, plain r²SCAN missed 22 measured heats of solution by 0.13 eV on average and up to 0.5, 32 changes of volume by 0.6 Å³ and up to 3.8, with transition metals' the worst, and 18 bindings with a vacancy by 0.07 eV and up to 0.2, and all three heats at saturation were 0.3 to 0.7 eV too high; no compound was checked."}, "notes": ["One atom of Ir took the place of one of Ni or Sn or La in a supercell of 48 atoms that repeats every 10.7 Å, and the atoms were relaxed in the fixed cell. Each of three unlike sites was calculated.", "The values leave out spin–orbit coupling."], "values": {"replaces": "Ni", "heat_of_solution_from_its_element_eV": -0.57, "chemical_potential_of_the_replaced_atom_for_that_heat_from_its_element_eV": -0.09, "heat_of_solution_at_saturation_eV": 0.23, "change_of_volume_Å3_per_solute_atom": 2.7}, "structure": {"cell": {"a": 7.856, "b": 4.747, "c": 7.216}, "sites": [["La", "4c", 0.0355, 0.25, 0.1859], ["Ni", "4c", 0.3293, 0.25, 0.9262], ["Sn", "4c", 0.1782, 0.25, 0.6045]], "relaxed_in": "r²SCAN", "starting_structure": "a calculated one from the Materials Project"}, "ground_state": {"method": "r²SCAN", "program": "dft", "energy_above_hull_meV_per_atom": 3, "magnetic_order": "none"}, "notes_on_the_results": {"notes": ["Its heat of solution on Ni is −0.57 eV, counted from fcc Ir (space group Fm-3m), so dissolving it gives off heat. That is for the growth of the host that favours the solute most, with a chemical potential, counted from the element at 0 K, of −0.09 eV for Ni, in equilibrium with solid LaNi₅ from the Materials Project, solid La₄Sn₃ (structure by analogy) and solid La₄Ni₂Sn₅ (structure by analogy). The heat would be 0.23 eV on Sn and 1.95 eV on La, in the growth that favours each. At saturation the heat on Ni is 0.23 eV, with chemical potentials, counted from the elements at 0 K, of −0.80 eV for Ir and −0.09 eV for Ni, in equilibrium with solid LaNi₅ from the Materials Project, solid La₄Sn₃ (structure by analogy), solid La₄Ni₂Sn₅ (structure by analogy) and solid La₃IrSn₂ from Alexandria. That heat depends on how stable solid La₄Sn₃, solid La₄Ni₂Sn₅ and solid La₃IrSn₂ really are, for which only a predicted structure was used. The higher the heat at saturation, the less dissolves.", "With the Ir on Ni, relaxing moves the nearest atoms: 4 Sn by 0.01 to 0.11 Å outwards; 3 La by 0.01 Å inwards. The Ir ends 0.09 Å off the site, and as nearest neighbours has 4 Sn at 2.68 to 2.84 Å and 3 La at 2.91 to 3.15 Å. By the cell's stress and the host's bulk modulus, each atom of Ir would swell the crystal by 2.7 Å³, or 12% of a mean atom's volume. The Ir has next to no moment.", "On Sn the Ir would change the volume by −1.7 Å³, and has 4 Ni at 2.45 to 3.50 Å and 6 La at 2.79 to 3.16 Å. On La it would change the volume by −15.0 Å³, ends 0.78 Å off the site, and has 3 Ni at 2.57 to 2.70 Å and 5 Sn at 2.69 to 3.05 Å.", "No site between the atoms was calculated. Each cell was relaxed again after the Ir had been pushed 0.3 Å off its place, so that no symmetry could hold it. That gained no more than 0.02 eV. A lower form may still have been missed. Zero-point motion and the entropy of vibrations are left out."]}, "run_times": {"this_property": ["Choice of a supercell: 3 s on 16 vCPUs (AMD EPYC).", "r²SCAN single point, 9 runs: from 19 s (12 atoms, 512 k-points) to 3.6 min (48 atoms, 128 k-points) on 16 vCPUs (AMD EPYC), summing to 15 min.", "r²SCAN relaxation in a fixed cell, 9 runs (48 atoms, 16 k-points): from 44 s (4 steps) to 3.5 min (16 steps) on 16 vCPUs (AMD EPYC), summing to 14 min.", "Together these used 7.6 vCPU-hours.", "Its runs, timed or not, include those on the perfect crystal, but not any shared ones behind its elements' energies and its competing phases."]}}